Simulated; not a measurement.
{"material": "YIn on InGaP₂(001)", "family": "metallic compounds on III–V and II–VI semiconductors", "design": {"semiconductor": "InGaP2", "face": "(001)", "contact": "YIn"}, "name": "YIn on InGaP₂(001)", "semiconductor": "InGaP2", "semiconductor_face": "(001)", "contact": "YIn", "contact_structure": "relaxed from COD 1539397", "contact_space_group": "Pm-3m", "spin": "none, so any magnetic order is left out", "terminating_element": null, "segregated_element": null, "method": "Periodic cells of alternating semiconductor and contact, each with two interfaces and its own orientation of the contact, which takes the strain. The learned potential PET-MAD chose each cell's endings and arrangement. Our DFT code then relaxed all but the semiconductor's middle in r²SCAN (PAW, 480 eV). A barrier joins r²SCAN's Fermi level to the bulk's HSE06 band edges through the electrostatic potential in that middle, with spin–orbit coupling in the valence edge. It and the interface energy are means of the cell's two interfaces. The interface energy is against the bulk semiconductor and the strained contact, whose strain energy is the learned potential's, at the chemical potentials given, which are in the middle of any range that is left free, and against the pure element for any added atoms. That with no reservoir has each cell at the potentials that favour it least, of those that the two crystals allow with the difference between the two mixed elements held as given. A relaxation has settled once its forces are under 0.12 eV/Å and the next step promises under 0.03 eV, or once they are under 0.35 eV/Å and two steps have gained under 0.03 eV.", "check_against_measurements": {"summary": "This method failed its comparison with measurements on such contacts. Against 47 published barriers of cleanly laid contacts on III–V crystals, nearly all pure metals and two on an antimony-covered face, it was 0.30 eV off (root mean square), and 0.19 eV too low on average. The difference between two contacts on one crystal was 0.22 eV off, which is worse than the 0.17 eV of predicting none, though the difference between two semiconductors under one metal did beat that. These compounds, the ordered alloys and interface energies are unchecked. So these values are this method's, and aren't known to be a real contact's.", "properties": {}}, "notes": ["every interface is clean and at 0 K; the search lets the outer 3 to 4 Å of each crystal mix, which for a reactive metal can take up most or all of the contact, as that may be only 11 Å thick", "the search is short and can miss the lowest arrangement, and the barriers have no image lowering or band bending", "the k-mesh is shifted to leave out the zone's centre, so states at a band's very edge aren't sampled; a negative barrier means that the Fermi level lies in the band, and its size is rough", "VASP supplied the band edges' small steps from the k-mesh to the true extrema, and the spin–orbit shift", "the two mixed elements' chemical potentials differ as the energies of formation of InP and GaP do, or as nearly as the contact allows", "InGaP₂ is an ordered crystal, which stands for the alloy with equal parts"], "caution": "Some of these results are doubtful; see the notes after them.", "electron_barrier_eV": 0.48, "hole_barrier_eV": 1.26, "hse06_band_gap_eV": 1.73, "interface_energy_J_per_m2": -0.86, "interface_energy_with_no_reservoir_J_per_m2": -0.39, "values_are": "means over the cells", "cells_without_a_result": 0, "barrier_standard_error_eV": 0.12, "barrier_standard_error_is": "from these cells' scatter", "chemical_potentials_against_the_elements_eV": {"In": -0.35, "Ga": -0.64, "P": -0.35, "Y": -0.9}, "cells": [{"contact_face": "(100)", "contact_strains_percent": [6.6, 6.6], "area_angstrom2": 64.1, "formula": "Ga16In32P37Y23", "electron_barrier_eV": 0.75, "hole_barrier_eV": 0.98, "interface_energy_J_per_m2": -1.06, "k_mesh": [4, 4, 1], "largest_force_eV_per_angstrom": 0.054, "relaxation_settled": true, "thickest_mixed_layer_angstrom": 2.6, "contact_atoms": 39, "contact_atoms_over_3.6_angstrom_from_the_semiconductors": 20, "structure_from_the_learned_potential": {"lattice_angstrom": [[8.004, 0.0, 0.0], [0.0, 8.004, 0.0], [-2.858, -3.707, 40.826]], "species": ["In", "In", "In", "In", "Y", "Y", "Y", "Y", "P", "P", "P", "P", "P", "Y", "In", "In", "In", "In", "P", "P", "P", "P", "Ga", "Ga", "Ga", "Ga", "P", "P", "P", "P", "In", "In", "In", "In", "P", "P", "P", "P", "Ga", "Ga", "Ga", "Ga", "P", "P", "P", "P", "In", "In", "In", "In", "P", "P", "P", "P", "Ga", "Ga", "Ga", "Ga", "P", "P", "P", "P", "In", "In", "In", "In", "P", "P", "P", "P", "Ga", "Ga", "Y", "Y", "Ga", "Ga", "P", "P", "P", "P", "Y", "Y", "Y", "Y", "In", "In", "In", "In", "Y", "Y", "Y", "Y", "In", "In", "In", "In", "Y", "Y", "Y", "Y", "In", "In", "In", "In", "Y", "Y", "Y", "Y"], "cartesian_positions_angstrom": [[0.617, 1.638, -15.338], [0.589, 5.755, -15.31], [4.696, 1.764, -15.253], [4.731, 5.678, -15.208], [2.563, 3.746, -13.52], [6.591, 7.831, -13.013], [2.667, 7.826, -12.999], [6.788, 3.767, -12.723], [0.67, 1.698, -12.701], [0.71, 5.853, -12.639], [4.572, 1.907, -12.567], [4.692, 5.764, -12.43], [1.298, 4.234, -11.055], [3.954, 3.993, -10.356], [6.178, 1.706, -10.066], [1.868, 1.438, -10.024], [6.043, 6.684, -9.937], [1.881, 6.526, -9.816], [4.015, 1.979, -8.439], [4.02, 5.999, -8.368], [0.029, 1.94, -8.321], [7.925, 6.062, -8.295], [-0.038, 0.01, -6.969], [0.031, 3.991, -7.098], [3.99, 8.025, -7.011], [4.038, 3.962, -6.997], [5.965, 0.01, -5.697], [6.051, 3.993, -5.739], [1.994, 8.004, -5.713], [2.014, 4.002, -5.744], [6.003, 6.003, -4.164], [6.003, 2.001, -4.164], [2.001, 6.003, -4.164], [2.001, 2.001, -4.164], [8.004, 6.003, -2.616], [0.0, 2.001, -2.616], [4.002, 6.003, -2.616], [4.002, 2.001, -2.616], [0.0, 0.0, -1.308], [0.0, 4.002, -1.308], [4.002, 8.004, -1.308], [4.002, 4.002, -1.308], [6.003, 0.0, 0.0], [6.003, 4.002, 0.0], [2.001, 8.004, 0.0], [2.001, 4.002, 0.0], [6.003, 6.003, 1.549], [6.003, 2.001, 1.549], [2.001, 6.003, 1.549], [2.001, 2.001, 1.549], [8.004, 6.003, 3.098], [0.0, 2.001, 3.098], [4.002, 6.003, 3.098], [4.002, 2.001, 3.098], [0.0, 0.0, 4.406], [0.0, 4.002, 4.406], [4.002, 8.004, 4.406], [4.002, 4.002, 4.406], [6.003, -0.006, 5.688], [6.004, 3.996, 5.742], [2.002, 7.996, 5.742], [2.001, 3.995, 5.688], [6.018, 1.939, 7.269], [2.019, 2.05, 7.268], [6.019, 6.054, 7.268], [2.013, 5.94, 7.269], [0.022, 2.015, 8.919], [4.02, 6.022, 8.917], [4.02, 1.967, 8.919], [0.014, 5.964, 8.92], [7.258, 7.991, 10.096], [3.26, 3.994, 10.096], [2.066, 7.998, 10.211], [6.073, 3.997, 10.211], [4.886, -0.024, 10.524], [0.888, 3.963, 10.528], [1.829, 1.92, 12.483], [5.832, 2.076, 12.49], [5.832, 5.922, 12.483], [1.83, 6.078, 12.491], [7.78, 8.0, 13.076], [3.779, 3.999, 13.075], [3.889, -0.004, 13.276], [7.89, 3.999, 13.277], [1.811, 1.901, 15.203], [5.817, 5.905, 15.205], [5.813, 2.086, 15.206], [1.807, 6.09, 15.204], [7.728, -0.0, 16.902], [7.882, 3.992, 16.926], [3.875, -0.009, 16.926], [3.722, 4.001, 16.889], [1.807, 1.941, 18.721], [1.791, 6.061, 18.721], [5.798, 2.063, 18.712], [5.814, 5.939, 18.708], [7.739, 0.01, 20.385], [7.857, 3.992, 20.406], [3.863, -0.012, 20.387], [3.745, 4.014, 20.363], [1.823, 1.965, 22.063], [1.798, 6.04, 22.056], [5.783, 2.063, 22.062], [5.805, 5.94, 22.061], [7.779, 0.024, 23.815], [7.869, 3.978, 23.907], [3.829, 0.0, 23.86], [3.728, 4.014, 23.875]]}, "structure_relaxed_in_r2scan": {"lattice_angstrom": [[8.004, 0.0, 0.0], [0.0, 8.004, 0.0], [-2.787, -3.863, 41.032]], "species": ["In", "In", "In", "In", "Y", "Y", "Y", "Y", "P", "P", "P", "P", "P", "Y", "In", "In", "In", "In", "P", "P", "P", "P", "Ga", "Ga", "Ga", "Ga", "P", "P", "P", "P", "In", "In", "In", "In", "P", "P", "P", "P", "Ga", "Ga", "Ga", "Ga", "P", "P", "P", "P", "In", "In", "In", "In", "P", "P", "P", "P", "Ga", "Ga", "Ga", "Ga", "P", "P", "P", "P", "In", "In", "In", "In", "P", "P", "P", "P", "Ga", "Ga", "Y", "Y", "Ga", "Ga", "P", "P", "P", "P", "Y", "Y", "Y", "Y", "In", "In", "In", "In", "Y", "Y", "Y", "Y", "In", "In", "In", "In", "Y", "Y", "Y", "Y", "In", "In", "In", "In", "Y", "Y", "Y", "Y"], "cartesian_positions_angstrom": [[0.643, 1.709, -15.563], [0.535, 6.058, -15.525], [4.604, 1.933, -15.378], [4.707, 5.833, -15.348], [2.519, 3.901, -13.548], [6.591, 7.939, -13.199], [2.669, 7.895, -12.949], [6.913, 3.863, -12.516], [0.657, 1.781, -12.966], [0.643, 6.018, -12.95], [4.594, 1.998, -12.751], [4.746, 5.843, -12.46], [1.423, 3.937, -10.963], [3.988, 3.978, -10.377], [6.26, 1.832, -10.005], [1.923, 1.469, -9.918], [5.98, 6.873, -9.959], [1.816, 6.437, -9.948], [4.075, 1.963, -8.395], [3.985, 6.016, -8.416], [0.061, 1.881, -8.222], [7.88, 6.034, -8.356], [-0.052, -0.069, -6.947], [0.028, 3.984, -7.108], [3.976, 7.994, -7.012], [4.036, 3.98, -7.014], [5.949, -0.008, -5.68], [6.045, 3.999, -5.734], [1.988, 7.988, -5.699], [2.013, 4.011, -5.741], [6.003, 6.003, -4.164], [6.003, 2.001, -4.164], [2.001, 6.003, -4.164], [2.001, 2.001, -4.164], [8.004, 6.003, -2.616], [0.0, 2.001, -2.616], [4.002, 6.003, -2.616], [4.002, 2.001, -2.616], [0.0, 0.0, -1.308], [0.0, 4.002, -1.308], [4.002, 8.004, -1.308], [4.002, 4.002, -1.308], [6.003, 0.0, 0.0], [6.003, 4.002, 0.0], [2.001, 8.004, 0.0], [2.001, 4.002, 0.0], [6.003, 6.003, 1.549], [6.003, 2.001, 1.549], [2.001, 6.003, 1.549], [2.001, 2.001, 1.549], [8.004, 6.003, 3.098], [0.0, 2.001, 3.098], [4.002, 6.003, 3.098], [4.002, 2.001, 3.098], [0.0, 0.0, 4.406], [0.0, 4.002, 4.406], [4.002, 8.004, 4.406], [4.002, 4.002, 4.406], [5.998, -0.0, 5.707], [5.999, 4.002, 5.723], [1.996, 8.002, 5.724], [1.996, 4.001, 5.709], [5.981, 1.976, 7.273], [1.977, 2.023, 7.275], [5.979, 6.028, 7.273], [1.976, 5.977, 7.275], [-0.026, 2.002, 8.912], [3.977, 6.008, 8.91], [3.978, 1.996, 8.91], [-0.029, 5.997, 8.912], [7.179, 8.001, 10.226], [3.182, 4.001, 10.232], [1.97, 8.001, 10.266], [5.978, 3.998, 10.272], [4.778, 0.002, 10.311], [0.782, 4.0, 10.321], [1.903, 1.916, 12.572], [5.9, 2.084, 12.591], [5.905, 5.917, 12.603], [1.897, 6.083, 12.574], [7.839, 8.006, 13.159], [3.831, 4.001, 13.16], [3.962, -0.004, 13.202], [7.97, 3.993, 13.208], [1.881, 1.887, 15.228], [5.886, 5.874, 15.255], [5.867, 2.122, 15.249], [1.861, 6.117, 15.227], [7.772, 0.02, 16.922], [7.996, 3.98, 16.957], [3.958, -0.011, 16.946], [3.731, 4.013, 16.926], [1.867, 1.913, 18.766], [1.828, 6.095, 18.761], [5.833, 2.091, 18.727], [5.869, 5.922, 18.736], [7.736, 0.034, 20.381], [7.901, 3.985, 20.406], [3.945, -0.021, 20.415], [3.777, 4.032, 20.364], [1.876, 1.936, 22.069], [1.818, 6.086, 22.005], [5.805, 2.08, 22.062], [5.86, 5.944, 22.071], [7.824, 0.044, 23.832], [7.97, 3.96, 23.845], [3.896, -0.013, 23.903], [3.719, 4.056, 23.827]]}}, {"contact_face": "(100)", "contact_strains_percent": [-4.7, -4.7], "area_angstrom2": 64.1, "formula": "Ga16In31P37Y21", "electron_barrier_eV": 0.33, "hole_barrier_eV": 1.4, "interface_energy_J_per_m2": -0.91, "rough_electron_barriers_at_the_semiconductors_upper_and_lower_faces_from_the_field_in_its_middle_eV": [0.41, 0.26], "k_mesh": [4, 4, 1], "largest_force_eV_per_angstrom": 0.093, "relaxation_settled": true, "thickest_mixed_layer_angstrom": 4.3, "contact_atoms": 36, "contact_atoms_over_3.6_angstrom_from_the_semiconductors": 15, "structure_from_the_learned_potential": {"lattice_angstrom": [[8.004, 0.0, 0.0], [0.0, 8.004, 0.0], [-3.413, 0.405, 39.492]], "species": ["In", "In", "In", "In", "In", "Y", "Y", "Y", "Y", "P", "Y", "P", "P", "P", "Y", "Y", "In", "In", "In", "In", "P", "P", "P", "P", "Ga", "Ga", "Ga", "Ga", "P", "P", "P", "P", "In", "In", "In", "In", "P", "P", "P", "P", "Ga", "Ga", "Ga", "Ga", "P", "P", "P", "P", "In", "In", "In", "In", "P", "P", "P", "P", "Ga", "Ga", "Ga", "Ga", "P", "P", "P", "P", "In", "In", "In", "In", "P", "P", "P", "P", "Ga", "Ga", "Ga", "Ga", "Y", "P", "P", "Y", "P", "P", "Y", "Y", "In", "In", "In", "In", "In", "P", "Y", "Y", "Y", "Y", "Y", "In", "In", "In", "In", "In", "Y", "Y", "Y", "Y", "Y"], "cartesian_positions_angstrom": [[7.956, 6.408, -15.906], [2.79, 7.754, -15.932], [1.426, 2.832, -15.806], [4.337, 4.62, -15.79], [6.463, 1.194, -15.82], [6.919, 3.891, -14.208], [3.938, 2.178, -13.811], [5.32, 6.938, -13.878], [2.118, 5.264, -13.401], [2.921, 7.797, -13.274], [0.433, 0.884, -13.067], [7.657, 6.155, -12.835], [6.08, 2.518, -11.957], [2.035, 2.888, -11.897], [7.957, 4.073, -10.562], [4.11, 3.949, -10.414], [2.097, 6.454, -10.197], [5.975, 6.433, -10.093], [2.005, 1.249, -9.823], [6.044, 1.157, -9.756], [0.05, 6.028, -8.446], [4.012, 2.006, -8.346], [0.016, 2.06, -8.348], [3.99, 5.994, -8.361], [0.019, -0.023, -7.045], [-0.002, 4.092, -7.027], [4.01, 7.946, -6.998], [3.987, 4.051, -6.985], [6.025, -0.003, -5.735], [6.005, 4.004, -5.726], [2.004, 8.003, -5.726], [1.985, 4.0, -5.718], [6.003, 6.003, -4.164], [6.003, 2.001, -4.164], [2.001, 6.003, -4.164], [2.001, 2.001, -4.164], [8.004, 6.003, -2.616], [0.0, 2.001, -2.616], [4.002, 6.003, -2.616], [4.002, 2.001, -2.616], [0.0, 0.0, -1.308], [0.0, 4.002, -1.308], [4.002, 8.004, -1.308], [4.002, 4.002, -1.308], [6.003, 0.0, 0.0], [6.003, 4.002, 0.0], [2.001, 8.004, 0.0], [2.001, 4.002, 0.0], [6.003, 6.003, 1.549], [6.003, 2.001, 1.549], [2.001, 6.003, 1.549], [2.001, 2.001, 1.549], [8.004, 6.003, 3.098], [0.0, 2.001, 3.098], [4.002, 6.003, 3.098], [4.002, 2.001, 3.098], [0.0, 0.0, 4.406], [0.0, 4.002, 4.406], [4.002, 8.004, 4.406], [4.002, 4.002, 4.406], [6.003, 0.009, 5.694], [6.005, 3.974, 5.714], [2.002, 7.978, 5.736], [2.0, 4.025, 5.748], [6.008, 6.006, 7.186], [2.002, 1.995, 7.246], [6.01, 1.977, 7.27], [1.997, 6.012, 7.34], [4.064, 6.022, 8.827], [7.942, 5.992, 8.852], [3.969, 1.991, 8.914], [0.04, 1.923, 8.925], [7.254, 3.982, 9.93], [4.697, 7.949, 10.068], [4.682, 4.063, 10.028], [7.267, 7.915, 10.095], [2.152, 1.934, 11.427], [0.16, 4.023, 12.135], [3.955, 3.955, 12.269], [6.016, 1.94, 12.298], [4.004, -0.065, 12.385], [0.091, -0.065, 12.399], [6.022, 5.814, 12.804], [2.036, 5.93, 13.245], [0.854, 2.699, 14.273], [3.301, 1.415, 14.974], [7.322, 8.238, 15.205], [5.825, 3.191, 15.216], [4.517, 6.691, 15.395], [1.235, 4.823, 15.814], [6.893, 5.714, 17.154], [3.54, 4.11, 17.285], [0.344, 2.556, 17.392], [5.162, 0.955, 17.56], [1.98, 7.278, 17.203], [1.168, 4.994, 19.495], [6.018, 3.508, 19.413], [2.655, 1.699, 19.386], [7.719, 8.048, 19.425], [4.346, 6.43, 19.43], [6.719, 5.741, 21.544], [3.543, 4.1, 21.554], [0.433, 2.531, 21.607], [5.231, 1.022, 21.302], [2.011, 7.305, 21.634]]}, "structure_relaxed_in_r2scan": {"lattice_angstrom": [[8.004, 0.0, 0.0], [0.0, 8.004, 0.0], [-3.44, 0.367, 39.43]], "species": ["In", "In", "In", "In", "In", "Y", "Y", "Y", "Y", "P", "Y", "P", "P", "P", "Y", "Y", "In", "In", "In", "In", "P", "P", "P", "P", "Ga", "Ga", "Ga", "Ga", "P", "P", "P", "P", "In", "In", "In", "In", "P", "P", "P", "P", "Ga", "Ga", "Ga", "Ga", "P", "P", "P", "P", "In", "In", "In", "In", "P", "P", "P", "P", "Ga", "Ga", "Ga", "Ga", "P", "P", "P", "P", "In", "In", "In", "In", "P", "P", "P", "P", "Ga", "Ga", "Ga", "Ga", "Y", "P", "P", "Y", "P", "P", "Y", "Y", "In", "In", "In", "In", "In", "P", "Y", "Y", "Y", "Y", "Y", "In", "In", "In", "In", "In", "Y", "Y", "Y", "Y", "Y"], "cartesian_positions_angstrom": [[7.933, 6.394, -15.935], [2.8, 7.778, -15.904], [1.456, 2.878, -15.756], [4.318, 4.559, -15.812], [6.426, 1.228, -15.825], [6.923, 3.868, -14.223], [3.953, 2.153, -13.796], [5.332, 6.912, -13.962], [2.106, 5.233, -13.421], [2.949, 7.76, -13.22], [0.457, 0.882, -13.166], [7.65, 6.152, -12.836], [6.049, 2.598, -11.916], [2.009, 2.842, -11.876], [7.958, 4.062, -10.569], [4.067, 3.932, -10.412], [2.109, 6.465, -10.232], [5.947, 6.401, -10.084], [2.015, 1.232, -9.829], [6.038, 1.134, -9.812], [0.043, 6.031, -8.439], [4.034, 2.008, -8.345], [0.013, 2.051, -8.374], [3.959, 5.982, -8.33], [0.02, -0.015, -7.056], [-0.003, 4.077, -7.052], [4.013, 7.96, -7.009], [3.996, 4.04, -6.981], [6.026, 0.002, -5.725], [6.013, 4.004, -5.715], [2.004, 8.008, -5.717], [1.983, 3.998, -5.712], [6.003, 6.003, -4.164], [6.003, 2.001, -4.164], [2.001, 6.003, -4.164], [2.001, 2.001, -4.164], [8.004, 6.003, -2.616], [0.0, 2.001, -2.616], [4.002, 6.003, -2.616], [4.002, 2.001, -2.616], [0.0, 0.0, -1.308], [0.0, 4.002, -1.308], [4.002, 8.004, -1.308], [4.002, 4.002, -1.308], [6.003, 0.0, 0.0], [6.003, 4.002, 0.0], [2.001, 8.004, 0.0], [2.001, 4.002, 0.0], [6.003, 6.003, 1.549], [6.003, 2.001, 1.549], [2.001, 6.003, 1.549], [2.001, 2.001, 1.549], [8.004, 6.003, 3.098], [0.0, 2.001, 3.098], [4.002, 6.003, 3.098], [4.002, 2.001, 3.098], [0.0, 0.0, 4.406], [0.0, 4.002, 4.406], [4.002, 8.004, 4.406], [4.002, 4.002, 4.406], [6.004, 0.015, 5.684], [6.005, 3.974, 5.703], [2.003, 7.984, 5.725], [2.002, 4.011, 5.735], [6.014, 6.008, 7.192], [2.007, 1.988, 7.275], [6.01, 1.979, 7.283], [2.002, 6.001, 7.334], [4.065, 6.022, 8.804], [7.956, 6.0, 8.825], [3.993, 1.986, 8.907], [0.02, 1.943, 8.897], [7.278, 4.0, 9.94], [4.733, 7.944, 10.064], [4.699, 4.064, 10.016], [7.294, 7.924, 10.103], [2.152, 1.946, 11.514], [0.159, 4.043, 12.158], [3.972, 3.995, 12.242], [6.044, 2.016, 12.387], [4.033, -0.048, 12.346], [0.098, -0.047, 12.369], [6.035, 5.841, 12.936], [2.082, 5.976, 13.242], [0.904, 2.674, 14.322], [3.382, 1.419, 14.952], [7.333, 8.236, 15.315], [5.89, 3.179, 15.307], [4.466, 6.642, 15.461], [1.223, 4.832, 15.828], [6.869, 5.724, 17.198], [3.505, 4.089, 17.266], [0.281, 2.568, 17.424], [5.11, 0.959, 17.615], [1.955, 7.296, 17.189], [1.172, 4.986, 19.494], [5.946, 3.504, 19.446], [2.605, 1.69, 19.405], [7.697, 8.054, 19.432], [4.318, 6.43, 19.442], [6.705, 5.75, 21.497], [3.517, 4.105, 21.558], [0.387, 2.508, 21.565], [5.187, 1.015, 21.312], [1.979, 7.297, 21.602]]}}, {"contact_face": "(100)", "contact_strains_percent": [6.6, 6.6], "area_angstrom2": 80.1, "formula": "Ga20In40P44Y28", "electron_barrier_eV": 0.24, "hole_barrier_eV": 1.49, "interface_energy_J_per_m2": -0.78, "k_mesh": [4, 4, 1], "largest_force_eV_per_angstrom": 0.109, "relaxation_settled": true, "thickest_mixed_layer_angstrom": 2.7, "contact_atoms": 48, "contact_atoms_over_3.6_angstrom_from_the_semiconductors": 25, "structure_from_the_learned_potential": {"lattice_angstrom": [[4.002, 8.004, 0.0], [-8.004, 4.002, 0.0], [-1.537, -1.002, 40.249]], "species": ["In", "In", "In", "In", "In", "Y", "Y", "Y", "Y", "Y", "P", "P", "P", "P", "P", "In", "In", "In", "In", "In", "Y", "P", "P", "P", "P", "P", "Ga", "Ga", "Ga", "Ga", "Ga", "P", "P", "P", "P", "P", "In", "In", "In", "In", "In", "P", "P", "P", "P", "P", "Ga", "Ga", "Ga", "Ga", "Ga", "P", "P", "P", "P", "P", "In", "In", "In", "In", "In", "P", "P", "P", "P", "P", "Ga", "Ga", "Ga", "Ga", "Ga", "P", "P", "P", "P", "P", "In", "In", "In", "In", "In", "P", "P", "P", "P", "P", "Y", "Y", "Ga", "Ga", "Ga", "Ga", "Ga", "P", "P", "P", "P", "Y", "Y", "Y", "Y", "Y", "In", "In", "In", "In", "In", "Y", "Y", "Y", "Y", "Y", "In", "In", "In", "In", "In", "Y", "Y", "Y", "Y", "Y", "In", "In", "In", "In", "In", "Y", "Y", "Y", "Y", "Y"], "cartesian_positions_angstrom": [[-2.403, 3.121, -14.992], [-1.569, 8.868, -14.997], [-7.989, 4.008, -14.985], [0.855, 5.573, -14.893], [-4.837, 6.434, -14.89], [-5.202, 3.593, -12.909], [0.345, 2.78, -12.921], [-4.328, 9.247, -12.922], [1.222, 8.421, -12.906], [-1.993, 6.014, -12.875], [-7.992, 4.015, -12.374], [-2.408, 3.215, -12.179], [-1.578, 8.81, -12.182], [-4.914, 6.5, -12.06], [0.928, 5.533, -12.06], [-5.861, 4.921, -10.088], [1.872, 7.094, -10.074], [-1.997, 6.007, -9.919], [-1.891, 10.049, -9.893], [-2.095, 1.967, -9.894], [-5.999, 8.005, -9.604], [-4.088, 9.955, -8.552], [0.1, 2.059, -8.548], [-4.083, 6.046, -8.353], [0.087, 5.962, -8.354], [-3.996, 2.007, -8.225], [-4.051, 4.048, -6.989], [-3.984, 8.003, -6.988], [0.001, 0.005, -7.114], [-0.012, 4.016, -6.985], [0.055, 7.967, -6.993], [-6.055, 4.002, -5.736], [2.004, 4.002, -5.713], [2.056, 8.002, -5.736], [-2.013, 4.0, -5.734], [-1.98, 8.005, -5.736], [-2.001, 10.005, -4.164], [-6.003, 6.003, -4.164], [2.001, 6.003, -4.164], [-2.001, 2.001, -4.164], [-2.001, 6.003, -4.164], [0.0, 10.005, -2.616], [-4.002, 6.003, -2.616], [-4.002, 10.005, -2.616], [0.0, 2.001, -2.616], [0.0, 6.003, -2.616], [-4.002, 4.002, -1.308], [-4.002, 8.004, -1.308], [0.0, 0.0, -1.308], [0.0, 4.002, -1.308], [0.0, 8.004, -1.308], [-6.003, 4.002, 0.0], [2.001, 4.002, 0.0], [2.001, 8.004, 0.0], [-2.001, 4.002, 0.0], [-2.001, 8.004, 0.0], [-2.001, 10.005, 1.549], [-6.003, 6.003, 1.549], [2.001, 6.003, 1.549], [-2.001, 2.001, 1.549], [-2.001, 6.003, 1.549], [0.0, 10.005, 3.098], [-4.002, 6.003, 3.098], [-4.002, 10.005, 3.098], [0.0, 2.001, 3.098], [0.0, 6.003, 3.098], [-4.002, 4.002, 4.406], [-4.002, 8.004, 4.406], [0.0, 0.0, 4.406], [0.0, 4.002, 4.406], [0.0, 8.004, 4.406], [-6.01, 4.055, 5.738], [1.994, 3.933, 5.725], [2.022, 7.984, 5.724], [-1.992, 4.019, 5.73], [-2.015, 7.971, 5.721], [-1.998, 2.019, 7.217], [-2.06, 10.036, 7.182], [2.024, 5.932, 7.218], [-1.994, 5.975, 7.296], [-5.989, 5.996, 7.391], [-0.014, 9.93, 8.778], [0.052, 6.086, 8.931], [-0.058, 2.068, 9.013], [-3.96, 6.002, 9.043], [-4.039, 10.007, 8.982], [-1.835, 8.093, 9.903], [1.887, 8.021, 10.017], [-7.001, 4.191, 10.187], [-4.547, 3.831, 10.147], [-4.88, 7.99, 10.23], [0.474, 4.122, 10.246], [-3.789, 2.008, 11.786], [-3.284, 7.828, 12.215], [-0.706, 4.589, 12.302], [2.441, 6.95, 12.478], [-6.309, 5.437, 12.472], [-2.766, 10.632, 12.819], [-3.514, 5.015, 12.833], [-1.013, 1.788, 13.025], [-0.311, 7.366, 13.074], [2.02, 4.189, 13.069], [-3.942, 2.25, 14.773], [-3.148, 7.789, 15.047], [2.52, 7.0, 15.107], [-6.332, 5.36, 15.103], [-0.71, 4.568, 15.101], [-3.522, 4.972, 16.677], [-5.925, 8.195, 16.759], [-0.315, 7.446, 16.682], [-2.677, 10.559, 16.701], [-1.165, 1.796, 16.728], [-3.92, 2.22, 18.471], [-6.327, 5.373, 18.522], [-0.741, 4.629, 18.501], [-3.122, 7.76, 18.484], [2.503, 6.998, 18.523], [-3.538, 4.991, 20.216], [-5.938, 8.193, 20.188], [-0.314, 7.425, 20.158], [-2.712, 10.565, 20.181], [-1.119, 1.817, 20.174], [-3.921, 2.194, 21.88], [-6.32, 5.4, 21.88], [-0.742, 4.606, 21.875], [-3.118, 7.787, 21.884], [2.488, 7.008, 21.822], [-3.534, 4.994, 23.754], [-5.92, 8.201, 23.632], [-0.327, 7.344, 23.626], [-2.715, 10.656, 23.634], [-1.129, 1.816, 23.632]]}, "structure_relaxed_in_r2scan": {"lattice_angstrom": [[4.002, 8.004, 0.0], [-8.004, 4.002, 0.0], [-1.534, -1.006, 40.264]], "species": ["In", "In", "In", "In", "In", "Y", "Y", "Y", "Y", "Y", "P", "P", "P", "P", "P", "In", "In", "In", "In", "In", "Y", "P", "P", "P", "P", "P", "Ga", "Ga", "Ga", "Ga", "Ga", "P", "P", "P", "P", "P", "In", "In", "In", "In", "In", "P", "P", "P", "P", "P", "Ga", "Ga", "Ga", "Ga", "Ga", "P", "P", "P", "P", "P", "In", "In", "In", "In", "In", "P", "P", "P", "P", "P", "Ga", "Ga", "Ga", "Ga", "Ga", "P", "P", "P", "P", "P", "In", "In", "In", "In", "In", "P", "P", "P", "P", "P", "Y", "Y", "Ga", "Ga", "Ga", "Ga", "Ga", "P", "P", "P", "P", "Y", "Y", "Y", "Y", "Y", "In", "In", "In", "In", "In", "Y", "Y", "Y", "Y", "Y", "In", "In", "In", "In", "In", "Y", "Y", "Y", "Y", "Y", "In", "In", "In", "In", "In", "Y", "Y", "Y", "Y", "Y"], "cartesian_positions_angstrom": [[-2.375, 3.122, -15.013], [-1.601, 8.88, -15.013], [-7.991, 4.007, -15.003], [0.843, 5.601, -14.909], [-4.824, 6.41, -14.905], [-5.178, 3.586, -12.957], [0.369, 2.782, -12.95], [-4.353, 9.228, -12.954], [1.19, 8.423, -12.958], [-1.994, 6.005, -12.869], [-7.998, 4.004, -12.362], [-2.388, 3.184, -12.168], [-1.598, 8.826, -12.166], [-4.923, 6.461, -12.07], [0.939, 5.548, -12.064], [-5.958, 4.908, -10.125], [1.963, 7.104, -10.123], [-1.997, 6.006, -9.9], [-1.928, 10.044, -9.89], [-2.066, 1.968, -9.89], [-6.0, 8.006, -9.65], [-4.096, 9.958, -8.478], [0.1, 2.051, -8.477], [-4.1, 6.042, -8.347], [0.104, 5.966, -8.347], [-4.0, 2.002, -8.233], [-4.05, 4.048, -7.007], [-3.978, 7.999, -6.984], [0.003, 0.001, -7.102], [-0.02, 4.008, -6.984], [0.052, 7.96, -7.007], [-6.043, 4.0, -5.721], [2.003, 4.002, -5.698], [2.046, 8.007, -5.721], [-2.029, 4.005, -5.715], [-1.97, 8.002, -5.715], [-2.001, 10.005, -4.164], [-6.003, 6.003, -4.164], [2.001, 6.003, -4.164], [-2.001, 2.001, -4.164], [-2.001, 6.003, -4.164], [0.0, 10.005, -2.616], [-4.002, 6.003, -2.616], [-4.002, 10.005, -2.616], [0.0, 2.001, -2.616], [0.0, 6.003, -2.616], [-4.002, 4.002, -1.308], [-4.002, 8.004, -1.308], [0.0, 0.0, -1.308], [0.0, 4.002, -1.308], [0.0, 8.004, -1.308], [-6.003, 4.002, 0.0], [2.001, 4.002, 0.0], [2.001, 8.004, 0.0], [-2.001, 4.002, 0.0], [-2.001, 8.004, 0.0], [-2.001, 10.005, 1.549], [-6.003, 6.003, 1.549], [2.001, 6.003, 1.549], [-2.001, 2.001, 1.549], [-2.001, 6.003, 1.549], [0.0, 10.005, 3.098], [-4.002, 6.003, 3.098], [-4.002, 10.005, 3.098], [0.0, 2.001, 3.098], [0.0, 6.003, 3.098], [-4.002, 4.002, 4.406], [-4.002, 8.004, 4.406], [0.0, 0.0, 4.406], [0.0, 4.002, 4.406], [0.0, 8.004, 4.406], [-6.012, 4.046, 5.731], [1.993, 3.937, 5.696], [2.02, 8.006, 5.713], [-1.992, 4.021, 5.716], [-2.009, 7.977, 5.694], [-1.944, 2.035, 7.254], [-2.062, 10.022, 7.196], [2.01, 5.938, 7.195], [-2.002, 5.986, 7.301], [-5.98, 6.003, 7.381], [-0.005, 9.93, 8.743], [0.069, 6.092, 8.891], [0.014, 2.034, 8.999], [-3.97, 6.018, 9.009], [-4.073, 9.967, 8.898], [-1.771, 8.112, 9.908], [1.913, 8.014, 10.063], [-7.062, 4.116, 10.31], [-4.601, 3.818, 10.124], [-4.869, 8.007, 10.183], [0.493, 4.117, 10.201], [-3.801, 1.994, 11.763], [-3.297, 7.863, 12.181], [-0.683, 4.572, 12.27], [2.39, 6.972, 12.525], [-6.296, 5.45, 12.537], [-2.846, 10.674, 12.954], [-3.518, 5.02, 12.816], [-0.996, 1.808, 13.071], [-0.344, 7.344, 13.117], [2.031, 4.203, 13.12], [-3.944, 2.264, 14.783], [-3.188, 7.793, 15.07], [2.497, 7.026, 15.144], [-6.31, 5.374, 15.15], [-0.681, 4.58, 15.116], [-3.482, 4.965, 16.628], [-5.929, 8.206, 16.763], [-0.329, 7.476, 16.657], [-2.697, 10.55, 16.677], [-1.153, 1.814, 16.724], [-3.914, 2.23, 18.453], [-6.3, 5.36, 18.496], [-0.733, 4.653, 18.454], [-3.132, 7.752, 18.436], [2.473, 7.01, 18.515], [-3.518, 4.996, 20.218], [-5.942, 8.189, 20.194], [-0.334, 7.44, 20.176], [-2.716, 10.551, 20.172], [-1.095, 1.829, 20.17], [-3.912, 2.208, 21.925], [-6.303, 5.39, 21.916], [-0.745, 4.606, 21.919], [-3.133, 7.782, 21.94], [2.486, 7.013, 21.844], [-3.527, 4.996, 23.8], [-5.937, 8.195, 23.664], [-0.335, 7.35, 23.653], [-2.71, 10.644, 23.656], [-1.107, 1.812, 23.661]]}}, {"contact_face": "(210)", "contact_strains_percent": [6.6, -4.7], "area_angstrom2": 64.1, "formula": "Ga15In30P36Y19", "electron_barrier_eV": 0.58, "hole_barrier_eV": 1.15, "interface_energy_J_per_m2": -0.67, "rough_electron_barriers_at_the_semiconductors_upper_and_lower_faces_from_the_field_in_its_middle_eV": [0.25, 0.91], "k_mesh": [4, 4, 1], "largest_force_eV_per_angstrom": 0.072, "relaxation_settled": true, "thickest_mixed_layer_angstrom": 2.6, "contact_atoms": 33, "contact_atoms_over_3.6_angstrom_from_the_semiconductors": 14, "structure_from_the_learned_potential": {"lattice_angstrom": [[8.004, 0.0, 0.0], [0.0, 8.004, 0.0], [-3.936, -4.092, 37.835]], "species": ["Y", "Y", "In", "In", "Y", "Y", "In", "In", "P", "P", "Y", "Y", "Y", "Y", "P", "P", "In", "In", "In", "In", "P", "P", "P", "P", "Ga", "Ga", "Ga", "Ga", "P", "P", "P", "P", "In", "In", "In", "In", "P", "P", "P", "P", "Ga", "Ga", "Ga", "Ga", "P", "P", "P", "P", "In", "In", "In", "In", "P", "P", "P", "P", "Ga", "Ga", "Ga", "Ga", "P", "P", "P", "P", "In", "In", "In", "In", "P", "P", "P", "P", "Ga", "Ga", "Y", "Ga", "P", "P", "Y", "Y", "P", "P", "In", "In", "Y", "Y", "In", "In", "Y", "Y", "In", "In", "Y", "Y", "In", "In", "Y", "Y", "In", "In"], "cartesian_positions_angstrom": [[7.947, 6.654, -16.897], [3.935, 6.654, -16.898], [5.939, 0.922, -15.861], [1.937, 0.924, -15.847], [7.939, 3.455, -15.364], [3.939, 3.456, -15.364], [5.944, 6.061, -14.543], [1.943, 6.058, -14.539], [1.939, 2.612, -13.543], [5.941, 2.617, -13.541], [7.949, 0.777, -12.467], [3.948, 0.777, -12.467], [3.943, 4.745, -12.166], [7.943, 4.746, -12.167], [1.947, 6.786, -11.999], [5.949, 6.786, -12.001], [6.02, 2.261, -10.086], [2.018, 2.262, -10.087], [1.979, 5.333, -9.669], [5.981, 5.334, -9.669], [4.015, 2.056, -8.405], [0.013, 2.056, -8.406], [3.984, 6.017, -8.295], [7.987, 6.017, -8.295], [0.007, 0.088, -7.054], [-0.0, 3.981, -6.99], [4.009, 8.092, -7.054], [4.002, 3.981, -6.99], [6.009, 0.007, -5.738], [6.004, 3.994, -5.699], [2.007, 8.011, -5.738], [2.002, 3.994, -5.699], [6.003, 6.003, -4.164], [6.003, 2.001, -4.164], [2.001, 6.003, -4.164], [2.001, 2.001, -4.164], [8.004, 6.003, -2.616], [0.0, 2.001, -2.616], [4.002, 6.003, -2.616], [4.002, 2.001, -2.616], [0.0, 0.0, -1.308], [0.0, 4.002, -1.308], [4.002, 8.004, -1.308], [4.002, 4.002, -1.308], [6.003, 0.0, 0.0], [6.003, 4.002, 0.0], [2.001, 8.004, 0.0], [2.001, 4.002, 0.0], [6.003, 6.003, 1.549], [6.003, 2.001, 1.549], [2.001, 6.003, 1.549], [2.001, 2.001, 1.549], [8.004, 6.003, 3.098], [0.0, 2.001, 3.098], [4.002, 6.003, 3.098], [4.002, 2.001, 3.098], [0.0, 0.0, 4.406], [0.0, 4.002, 4.406], [4.002, 8.004, 4.406], [4.002, 4.002, 4.406], [6.004, 0.052, 5.694], [6.003, 3.926, 5.708], [2.002, 8.082, 5.697], [2.002, 3.89, 5.792], [1.998, 6.028, 7.084], [5.996, 5.98, 7.096], [6.0, 1.999, 7.346], [2.0, 1.896, 7.493], [0.021, 6.215, 8.716], [3.969, 6.215, 8.721], [7.927, 1.848, 9.077], [4.076, 1.846, 9.078], [7.917, 4.144, 9.727], [4.082, 4.142, 9.731], [5.999, 7.651, 10.092], [1.999, 6.784, 10.586], [1.998, 4.262, 11.111], [6.001, 4.526, 11.159], [0.011, 2.431, 12.158], [3.976, 2.435, 12.169], [1.995, 0.445, 12.609], [5.997, 0.526, 12.676], [1.991, 4.727, 13.686], [6.0, 4.724, 13.73], [3.986, 7.318, 14.208], [0.005, 7.321, 14.211], [1.994, 1.863, 15.03], [5.999, 1.89, 15.082], [3.984, 4.182, 16.055], [8.016, 4.182, 16.059], [6.002, 6.552, 16.931], [2.001, 6.561, 16.939], [4.001, 0.978, 17.466], [8.004, 0.978, 17.468], [6.004, 3.318, 18.496], [2.004, 3.318, 18.514], [4.007, 5.705, 19.41], [8.001, 5.705, 19.41], [6.005, 0.192, 19.902], [2.005, 0.192, 19.903]]}, "structure_relaxed_in_r2scan": {"lattice_angstrom": [[8.004, 0.0, 0.0], [0.0, 8.004, 0.0], [-3.93, -4.081, 37.815]], "species": ["Y", "Y", "In", "In", "Y", "Y", "In", "In", "P", "P", "Y", "Y", "Y", "Y", "P", "P", "In", "In", "In", "In", "P", "P", "P", "P", "Ga", "Ga", "Ga", "Ga", "P", "P", "P", "P", "In", "In", "In", "In", "P", "P", "P", "P", "Ga", "Ga", "Ga", "Ga", "P", "P", "P", "P", "In", "In", "In", "In", "P", "P", "P", "P", "Ga", "Ga", "Ga", "Ga", "P", "P", "P", "P", "In", "In", "In", "In", "P", "P", "P", "P", "Ga", "Ga", "Y", "Ga", "P", "P", "Y", "Y", "P", "P", "In", "In", "Y", "Y", "In", "In", "Y", "Y", "In", "In", "Y", "Y", "In", "In", "Y", "Y", "In", "In"], "cartesian_positions_angstrom": [[7.937, 6.664, -16.894], [3.924, 6.665, -16.894], [5.929, 0.952, -15.916], [1.927, 0.961, -15.927], [7.917, 3.475, -15.426], [3.925, 3.475, -15.426], [5.934, 6.109, -14.575], [1.932, 6.101, -14.573], [1.914, 2.671, -13.588], [5.916, 2.68, -13.576], [7.92, 0.755, -12.558], [3.918, 0.755, -12.557], [3.931, 4.72, -12.177], [7.928, 4.72, -12.177], [1.927, 6.765, -12.022], [5.929, 6.766, -12.021], [6.041, 2.204, -10.07], [2.039, 2.207, -10.072], [1.978, 5.289, -9.676], [5.98, 5.288, -9.676], [4.035, 2.051, -8.378], [0.034, 2.051, -8.378], [3.986, 5.99, -8.291], [7.988, 5.99, -8.291], [0.013, 0.074, -7.059], [0.006, 3.972, -6.979], [4.015, 8.078, -7.059], [4.008, 3.972, -6.979], [6.014, 0.004, -5.732], [6.008, 3.999, -5.683], [2.012, 8.007, -5.732], [2.006, 3.999, -5.683], [6.003, 6.003, -4.164], [6.003, 2.001, -4.164], [2.001, 6.003, -4.164], [2.001, 2.001, -4.164], [8.004, 6.003, -2.616], [0.0, 2.001, -2.616], [4.002, 6.003, -2.616], [4.002, 2.001, -2.616], [0.0, 0.0, -1.308], [0.0, 4.002, -1.308], [4.002, 8.004, -1.308], [4.002, 4.002, -1.308], [6.003, 0.0, 0.0], [6.003, 4.002, 0.0], [2.001, 8.004, 0.0], [2.001, 4.002, 0.0], [6.003, 6.003, 1.549], [6.003, 2.001, 1.549], [2.001, 6.003, 1.549], [2.001, 2.001, 1.549], [8.004, 6.003, 3.098], [0.0, 2.001, 3.098], [4.002, 6.003, 3.098], [4.002, 2.001, 3.098], [0.0, 0.0, 4.406], [0.0, 4.002, 4.406], [4.002, 8.004, 4.406], [4.002, 4.002, 4.406], [6.003, 0.042, 5.704], [6.003, 3.915, 5.686], [2.001, 8.084, 5.707], [2.001, 3.898, 5.795], [1.999, 6.032, 7.127], [6.001, 5.952, 7.101], [6.001, 2.005, 7.355], [1.999, 1.903, 7.521], [-0.005, 6.2, 8.709], [4.003, 6.202, 8.71], [7.923, 1.861, 9.065], [4.078, 1.862, 9.064], [7.909, 4.144, 9.759], [4.091, 4.145, 9.759], [6.001, 7.688, 10.052], [1.998, 6.849, 10.575], [1.997, 4.23, 11.141], [6.0, 4.505, 11.197], [0.02, 2.486, 12.284], [3.975, 2.485, 12.282], [1.996, 0.487, 12.683], [5.999, 0.501, 12.656], [1.997, 4.771, 13.696], [5.998, 4.752, 13.774], [3.984, 7.303, 14.219], [0.009, 7.302, 14.219], [1.997, 1.838, 15.059], [6.0, 1.893, 15.062], [3.959, 4.164, 16.031], [8.042, 4.164, 16.031], [6.0, 6.55, 16.873], [1.998, 6.612, 16.86], [4.02, 0.993, 17.515], [7.978, 0.993, 17.516], [6.0, 3.342, 18.484], [1.999, 3.306, 18.517], [3.986, 5.718, 19.322], [8.018, 5.718, 19.322], [6.0, 0.195, 19.917], [1.999, 0.214, 19.901]]}}], "notes_on_the_results": {"notes": ["in all of its cells the two crystals have mixed, so the interface isn't abrupt: the barrier there is that of the mixed layer found, and not of the contact's own crystal and face, and the interface energy includes the heat of that reaction, as far as this thin cell and short search let it go", "the search could add or remove atoms at the chemical potentials given, as if from a reservoir, and the interface energy includes what that gained; had the two crystals been their only source, with pure elements left over or the alloy's proportions shifted, the same cells would give −0.39 J/m², or less if those elements reacted in turn", "along (001) this ordered alloy is a stack of pure planes, and the search tried only three of each face's four endings, so which parent compound's layer meets the contact, and a surplus of up to a plane, may come from that limit or from only a slight preference"]}, "run_times": ["structure search with the learned potential PET-MAD, 6 runs (100 to 161 atoms): 382 to 904 s each on 16 vCPUs (AMD EPYC).", "r²SCAN relaxation in our DFT code, 4 runs (100 to 132 atoms): 71 to 155 s each on 16 vCPUs (AMD EPYC, Intel Xeon).", "r²SCAN single point in our DFT code (108 atoms): 359 s on 16 vCPUs (AMD EPYC).", "r²SCAN single point in our DFT code, 3 runs (100 to 132 atoms): 83 to 177 s each on 16 vCPUs (AMD EPYC, Intel Xeon)."]}